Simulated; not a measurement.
{"material": "amorphous SiO₂/largely crystalline HfO₂ with an oxide layer of 50% In and 50% Mo", "family": "dipole layers between amorphous silica and largely crystalline hafnia", "design": {"dopant": "Mo", "codopant": "In", "share": 50}, "added_cations_1e14_per_cm2": {"In": 3.63, "Mo": 3.63}, "method": "Learned potentials made this structure. NEP89 quenched the two films, and PET-MAD relaxed them, and then, with every mass set to 25 u, melted the middle of the stack at 5000 K, held it at 3200 K for 4.5 ps, cooled it to 1400 K in 9 ps and then to 100 K, and relaxed it. r²SCAN at 500 eV (PAW, Γ point, dipole correction) then relaxed it for up to 12 steps, towards 0.12 eV/Å. Atoms tagged 0 stayed where the potentials put them, and those tagged 2 moved as one body. The undoped stacks' and crystalline oxides' values were calculated beforehand in the DFT code, with the same PAW files. A threshold shift is the vacuum step of a blank, which is the same stack with a layer of HfO₂, less this stack's.", "check_against_measurements": "This method missed its check: for six elements, differences between mean shifts were 0.32 V off, where 0.25 was allowed and predicting no change gives 0.44. That supports a large change's direction, and not its size. The other quantities are unchecked. No measured shift was compared for In. No measured shift was compared for Mo.", "limits": "There is no silicon channel, gate metal or fixed charge, and the layer was put at the interface by hand. The potentials have no explicit long-range electrostatics. PET-MAD's energies favour large dipoles more than r²SCAN's do, so it probably exaggerates differences between layers. The slab's free faces can set its gap. The melt's height is fixed by an assumed volume for each oxide, which the added thickness mostly repeats.", "note": "This is one small glass. Its step scatters from glass to glass by 0.6 to 1.2 V, depending on the layer, so only the mean of many is a prediction. A state's shares are as the DFT code divides it among the atoms, and another division would give other shares.", "zero_of_the_shifts": "The blank only adds HfO₂ to HfO₂, which should shift nothing, yet its vacuum step lies 0.26 ± 0.05 V from that of the stack with no layer, for an unknown cause. So the zero of these shifts is unsure by about that much, and those from the blank were mostly more negative than the measured ones. This layer's mean shift is negative from the blank and positive from the stack with no layer, so the calculation doesn't show which way it moves a threshold.", "threshold_shift_of_all_cells_V": {"mean": -0.236, "standard_error": 0.079, "cells": 126, "mean_from_the_stack_with_no_layer": 0.022}, "r2SCAN": {"vacuum_step_hafnia_less_silica_eV": -0.531, "slab_gap_eV": 1.545, "highest_filled_state_shares": {"O": 0.95, "Si": 0.0, "Hf": 0.04, "In": 0.0, "Mo": 0.0}, "lowest_empty_state_shares": {"O": 0.37, "Si": 0.01, "Hf": 0.01, "In": 0.02, "Mo": 0.59}, "threshold_shift_V": -1.095, "largest_force_left_eV_per_angstrom": 0.116, "dopants": {"In": {"effective_coordination_number": 4.97, "oxygen_bond_angstrom": 2.141, "share_of_its_oxygens_on_Si": 0.11, "share_of_its_oxygens_on_Hf": 0.72}, "Mo": {"effective_coordination_number": 4.12, "oxygen_bond_angstrom": 1.814, "share_of_its_oxygens_on_Si": 0.06, "share_of_its_oxygens_on_Hf": 0.5}}, "Si_O_Si_bridges": 46, "oxygens_on_one_Si": 4, "O_O_bonds": 0}, "structure_from_the_learned_potentials": {"cell_angstrom": [10.5, 10.5, 30.0], "elements": "O Si O O O O O O O O O O O Si Si Si O O Si Si O O O O Si Si O Si Si O Si O Si O O O O Si O Si Si O O O Si O O O O O Si O O O O O O O Si O Si O Si O O Si Si Si Si O O O O Hf O O O Hf O O O Hf O O Hf O O Hf Hf O O Hf O O O O Hf O O O O Hf Hf O Hf O Hf Hf O Hf O O O Hf O O Hf O O Hf O O O Hf Hf O Hf O O O O Hf Hf O O Hf O O O O O Hf O O O In O O In Mo O O In O O O O O O Mo O O Mo O In Mo O O O O", "tags": "10011000111011110011001000001110011011000111110101101001111000011100110012112122211122112221111112212122222121121222112122112111221221122111222111111111111111111111111111", "positions_angstrom": [[7.565, 8.812, 12.083], [8.002, 7.991, 6.094], [7.133, 3.147, 7.465], [7.952, 6.552, 9.536], [1.286, 5.558, 10.687], [8.863, 3.274, 5.557], [6.727, 7.056, 5.707], [1.797, 2.548, 8.544], [9.009, 3.967, 15.952], [3.821, 5.774, 11.228], [1.306, 6.411, 13.424], [3.029, 1.208, 6.63], [9.876, 9.907, 12.172], [6.399, 9.928, 11.923], [9.813, 3.28, 11.838], [1.814, 7.765, 14.31], [7.755, 9.486, 5.432], [6.931, 1.698, 5.208], [4.776, 4.418, 10.933], [2.459, 9.011, 11.762], [6.109, 5.636, 7.84], [7.339, 0.576, 7.568], [10.332, 3.373, 10.303], [2.779, 5.827, 8.446], [5.842, 5.8, 6.253], [6.678, 1.872, 8.335], [9.803, 2.257, 8.013], [6.895, 0.259, 6.01], [4.757, 9.059, 9.563], [10.282, 4.613, 12.641], [0.668, 6.513, 11.872], [10.271, 7.116, 8.225], [10.006, 3.238, 6.694], [1.896, 0.021, 11.89], [5.481, 3.209, 11.78], [5.298, 10.439, 6.012], [6.085, 5.107, 10.304], [6.871, 2.385, 11.459], [10.113, 4.796, 7.14], [2.876, 5.554, 6.846], [8.895, 7.682, 8.884], [7.043, 2.101, 9.873], [8.196, 3.172, 11.956], [5.842, 9.956, 10.387], [9.1, 8.609, 11.601], [2.863, 10.143, 15.64], [8.03, 8.326, 7.679], [3.555, 3.834, 9.985], [1.516, 6.285, 6.261], [1.341, 7.948, 11.395], [0.383, 0.551, 11.657], [4.183, 9.732, 8.178], [6.856, 0.956, 12.229], [0.881, 2.665, 6.045], [4.234, 6.1, 6.122], [9.218, 8.778, 9.996], [5.3, 7.668, 16.294], [3.558, 8.891, 10.624], [2.745, 5.3, 10.009], [3.01, 3.944, 6.652], [10.464, 6.344, 6.801], [6.355, 4.455, 5.438], [4.367, 0.51, 7.216], [9.619, 7.095, 11.988], [0.295, 0.851, 10.055], [6.382, 6.29, 9.265], [2.219, 2.569, 6.964], [7.271, 3.165, 5.852], [0.342, 2.25, 9.245], [5.453, 7.618, 9.336], [9.401, 7.14, 5.795], [5.075, 1.674, 8.118], [3.975, 7.086, 21.228], [9.233, 10.038, 24.364], [7.627, 7.217, 21.014], [0.947, 9.984, 21.043], [5.733, 8.575, 22.97], [5.678, 6.034, 20.589], [2.233, 0.798, 22.784], [2.234, 3.323, 22.972], [7.484, 0.832, 24.74], [7.646, 8.303, 19.041], [2.004, 4.576, 18.849], [8.095, 9.051, 17.23], [7.482, 7.456, 23.26], [3.982, 6.082, 24.732], [4.044, 4.69, 20.577], [2.157, 6.34, 17.323], [2.234, 10.04, 24.365], [3.984, 8.89, 24.792], [9.231, 0.792, 22.781], [5.616, 0.613, 20.668], [5.292, 9.522, 13.049], [9.179, 6.815, 15.541], [7.494, 6.538, 17.724], [0.329, 1.94, 21.059], [9.722, 8.761, 16.123], [3.984, 0.832, 24.735], [2.234, 8.573, 22.973], [5.758, 7.393, 19.136], [5.734, 6.049, 22.779], [9.281, 5.823, 20.699], [3.983, 2.207, 23.265], [9.233, 3.318, 22.976], [5.734, 4.792, 24.361], [7.48, 3.642, 24.79], [3.982, 7.459, 23.262], [0.544, 3.171, 19.418], [7.482, 8.89, 24.787], [9.155, 5.6, 17.239], [7.225, 9.953, 20.416], [0.485, 3.639, 24.79], [3.776, 1.222, 13.657], [5.734, 10.041, 24.364], [9.235, 8.569, 22.972], [0.481, 6.08, 24.74], [9.111, 0.59, 20.657], [0.492, 4.688, 20.852], [9.237, 6.042, 22.779], [7.406, 3.287, 19.526], [2.228, 6.047, 22.782], [3.984, 3.642, 24.79], [7.522, 4.676, 20.908], [0.66, 8.505, 19.484], [0.483, 7.453, 23.266], [2.214, 7.164, 19.154], [2.35, 5.824, 20.684], [0.646, 8.236, 17.365], [0.484, 8.889, 24.792], [7.483, 6.083, 24.732], [0.63, 5.373, 16.566], [2.233, 4.791, 24.363], [7.482, 2.205, 23.266], [0.476, 7.253, 21.147], [7.432, 1.918, 21.126], [0.484, 2.204, 23.264], [5.733, 3.324, 22.97], [5.678, 2.066, 19.226], [9.436, 9.53, 19.482], [9.062, 1.897, 19.087], [5.736, 0.798, 22.783], [9.234, 4.79, 24.364], [0.481, 0.83, 24.736], [6.0, 4.619, 18.81], [0.73, 2.405, 17.468], [3.987, 3.615, 18.787], [3.806, 9.976, 20.608], [10.151, 0.294, 16.126], [1.571, 0.551, 17.051], [4.152, 10.281, 14.388], [9.533, 6.982, 19.005], [2.351, 2.002, 19.457], [10.171, 5.219, 14.586], [6.238, 5.15, 15.864], [2.592, 7.191, 15.563], [0.024, 1.93, 12.452], [5.496, 0.265, 15.58], [4.107, 2.023, 17.204], [3.958, 5.439, 17.42], [5.703, 6.21, 17.08], [5.499, 10.223, 18.388], [1.9, 10.127, 18.852], [2.392, 0.566, 20.635], [7.166, 1.94, 17.106], [9.278, 2.047, 16.785], [5.609, 1.058, 17.286], [2.912, 8.658, 13.348], [3.919, 1.807, 21.257], [0.521, 8.65, 14.522], [9.205, 4.356, 18.91]]}, "structure_after_r2SCAN": {"cell_angstrom": [10.5, 10.5, 30.0], "elements": "O Si O O O O O O O O O O O Si Si Si O O Si Si O O O O Si Si O Si Si O Si O Si O O O O Si O Si Si O O O Si O O O O O Si O O O O O O O Si O Si O Si O O Si Si Si Si O O O O Hf O O O Hf O O O Hf O O Hf O O Hf Hf O O Hf O O O O Hf O O O O Hf Hf O Hf O Hf Hf O Hf O O O Hf O O Hf O O Hf O O O Hf Hf O Hf O O O O Hf Hf O O Hf O O O O O Hf O O O In O O In Mo O O In O O O O O O Mo O O Mo O In Mo O O O O", "tags": "10011000111011110011001000001110011011000111110101101001111000011100110012112122211122112221111112212122222121121222112122112111221221122111222111111111111111111111111111", "positions_angstrom": [[7.626, 8.837, 12.039], [8.002, 7.991, 6.094], [7.133, 3.147, 7.465], [7.949, 6.569, 9.549], [1.314, 5.612, 10.661], [8.863, 3.274, 5.557], [6.727, 7.056, 5.707], [1.797, 2.548, 8.544], [9.274, 3.868, 15.949], [3.846, 5.789, 11.225], [1.449, 6.436, 13.352], [3.029, 1.208, 6.63], [9.929, 9.927, 12.165], [6.477, 9.962, 11.856], [9.85, 3.313, 11.829], [1.995, 7.761, 14.263], [7.755, 9.486, 5.432], [6.931, 1.698, 5.208], [4.792, 4.427, 10.937], [2.528, 9.088, 11.762], [6.109, 5.636, 7.84], [7.339, 0.576, 7.568], [10.365, 3.396, 10.29], [2.779, 5.827, 8.446], [5.842, 5.8, 6.253], [6.678, 1.872, 8.335], [9.803, 2.257, 8.013], [6.895, 0.259, 6.01], [4.806, 9.084, 9.55], [10.352, 4.617, 12.632], [0.759, 6.602, 11.842], [10.271, 7.116, 8.225], [10.006, 3.238, 6.694], [1.944, 0.088, 11.914], [5.508, 3.231, 11.789], [5.298, 10.439, 6.012], [6.093, 5.108, 10.292], [6.908, 2.429, 11.449], [10.113, 4.796, 7.14], [2.876, 5.554, 6.846], [8.895, 7.682, 8.884], [7.05, 2.135, 9.861], [8.232, 3.222, 11.924], [5.942, 9.973, 10.31], [9.162, 8.639, 11.573], [3.122, 10.075, 15.648], [8.03, 8.326, 7.679], [3.561, 3.84, 9.998], [1.516, 6.285, 6.261], [1.418, 8.028, 11.347], [0.424, 0.586, 11.664], [4.183, 9.732, 8.178], [6.927, 0.984, 12.188], [0.881, 2.665, 6.045], [4.234, 6.1, 6.122], [9.255, 8.798, 9.965], [5.57, 7.438, 16.192], [3.63, 9.003, 10.63], [2.77, 5.315, 10.011], [3.01, 3.944, 6.652], [10.464, 6.344, 6.801], [6.355, 4.455, 5.438], [4.367, 0.51, 7.216], [9.706, 7.141, 11.962], [0.313, 0.864, 10.059], [6.383, 6.298, 9.263], [2.219, 2.569, 6.964], [7.271, 3.165, 5.852], [0.345, 2.257, 9.243], [5.443, 7.616, 9.331], [9.401, 7.14, 5.795], [5.075, 1.674, 8.118], [4.238, 6.888, 21.157], [9.495, 9.813, 24.303], [7.881, 7.008, 20.958], [1.2, 9.786, 20.999], [5.994, 8.35, 22.909], [5.926, 5.84, 20.521], [2.494, 0.573, 22.723], [2.495, 3.098, 22.911], [7.745, 0.607, 24.678], [7.873, 8.108, 18.985], [2.247, 4.434, 18.823], [8.322, 8.875, 17.202], [7.744, 7.231, 23.199], [4.243, 5.858, 24.67], [4.291, 4.498, 20.516], [2.44, 6.264, 17.224], [2.495, 9.815, 24.304], [4.246, 8.666, 24.73], [9.493, 0.567, 22.72], [5.869, 0.424, 20.629], [5.361, 9.551, 12.959], [9.481, 6.716, 15.536], [7.737, 6.284, 17.598], [0.608, 1.724, 21.004], [9.977, 8.661, 16.127], [4.245, 0.607, 24.674], [2.495, 8.348, 22.912], [6.028, 7.189, 19.067], [5.995, 5.824, 22.718], [9.52, 5.614, 20.653], [4.244, 1.982, 23.203], [9.494, 3.093, 22.914], [5.995, 4.567, 24.299], [7.742, 3.417, 24.729], [4.243, 7.234, 23.201], [0.799, 3.013, 19.396], [7.744, 8.665, 24.726], [9.488, 5.5, 17.244], [7.432, 9.751, 20.281], [0.746, 3.414, 24.729], [3.87, 1.287, 13.696], [5.996, 9.816, 24.303], [9.496, 8.344, 22.911], [0.742, 5.855, 24.679], [9.395, 0.395, 20.594], [0.731, 4.486, 20.825], [9.498, 5.817, 22.718], [7.654, 3.084, 19.443], [2.489, 5.822, 22.72], [4.245, 3.417, 24.729], [7.76, 4.459, 20.831], [0.927, 8.33, 19.445], [0.744, 7.228, 23.204], [2.483, 7.011, 19.093], [2.601, 5.658, 20.619], [0.884, 8.021, 17.33], [0.745, 8.664, 24.73], [7.744, 5.858, 24.67], [0.967, 5.229, 16.468], [2.494, 4.566, 24.302], [7.743, 1.98, 23.204], [0.74, 7.048, 21.08], [7.69, 1.705, 21.048], [0.745, 1.979, 23.203], [5.994, 3.1, 22.908], [5.911, 1.861, 19.168], [9.682, 9.316, 19.462], [9.364, 1.711, 19.034], [5.997, 0.574, 22.722], [9.495, 4.565, 24.303], [0.742, 0.605, 24.674], [6.229, 4.414, 18.727], [1.002, 2.384, 17.389], [4.208, 3.46, 18.718], [4.06, 9.786, 20.506], [10.442, 0.182, 16.215], [1.886, 0.558, 17.066], [4.327, 10.327, 14.352], [9.775, 6.79, 18.965], [2.591, 1.838, 19.394], [10.437, 5.119, 14.586], [6.392, 4.898, 15.689], [2.823, 7.155, 15.466], [0.046, 1.958, 12.447], [5.762, 0.297, 15.424], [4.303, 1.893, 17.157], [4.197, 5.276, 17.323], [5.968, 5.961, 16.94], [5.725, 10.053, 18.157], [2.13, 9.977, 18.79], [2.65, 0.376, 20.567], [7.424, 1.859, 17.124], [9.548, 1.96, 16.756], [5.851, 0.975, 17.208], [3.038, 8.686, 13.296], [4.16, 1.602, 21.186], [0.711, 8.658, 14.481], [9.459, 4.179, 18.864]]}, "run_times": ["melt and quench of 2 cells with the learned potential PET-MAD, 64 runs (170 atoms): 1,964 to 9,350 s each on 4 vCPUs (AMD EPYC, Intel Xeon).", "r²SCAN relaxation, 128 runs (170 atoms): 116 to 1,309 s each on 16 vCPUs (AMD EPYC, Intel Xeon).", "HSE06 single point, 4 runs (170 atoms): 805 to 995 s each on 16 vCPUs (Intel Xeon)."]}